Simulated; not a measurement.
{"formula": "Fr2OsO3", "space_group": "P6_3/mmc", "property": "electric field gradients and quadrupole couplings", "method": {"name": "r²SCAN+rVV10", "program": "dft", "known_error": "These runs use the DFT code's usual PAW data, as the ground state did."}, "notes": ["The gradients are for atoms at rest. Vzz is the tensor's principal value of largest size. A coupling is the size of eQVzz/h, for the isotope's tabulated quadrupole moment Q (Stone, IAEA, INDC(NDS)-0833, 2021). A site's number counts its element's sites in the structure's order.", "Spin–orbit coupling is left out, which can move the gradients at and beside Os. In our tests it moved some heavy elements' by next to nothing, and Bi's in Bi₂Se₃ by over half.", "We haven't compared a gradient at Fr1, Fr2 and Os with measurement, so the known error doesn't cover it.", "The gradients are those of the magnetic state, whose order, uneven filling of the orbitals or slight distortion can give a site a gradient or an asymmetry that the structure's symmetry forbids. Where it makes a site's atoms differ, the largest is given. An NQR line leaves out the hyperfine field of that order, which would split it.", "The gradient at Os depends on how its open d shell is filled, which spin–orbit coupling, left out here, can change. In our tests on four salts of Fe with nearly degenerate d orbitals, the splittings were mostly 1.6 to 3 times too large.", "The remaining notes are on the crystal's structure and ground state.", "Nearly all the compounds of Fr from which the hull is built are copies of like elements' compounds, so a missing competing phase is likelier than usual.", "Without a U, the gap in r²SCAN+rVV10 of a compound with moments on an open d shell can be several times too narrow.", "With spin–orbit coupling a gap in r²SCAN+rVV10 is usually too narrow, so it needn't be nearer the real one than the gap without.", "The magnetic orders were compared without spin–orbit coupling, which is strong on Os, and can change which is lowest.", "r²SCAN+rVV10 can choose the wrong magnetic order, or give one to a crystal that really has none."], "values": {"sites": {"Fr1": {"Vzz_1e21_V_per_m2": -20.6, "asymmetry": 0.0}, "Fr2": {"Vzz_1e21_V_per_m2": 10.6, "asymmetry": 0.0}, "Os": {"Vzz_1e21_V_per_m2": 7.66, "asymmetry": 0.0, "Vzz_axis": "along c", "isotope": "189Os", "quadrupole_coupling_size_MHz": 159, "highest_NQR_line_MHz": 79.7}, "O": {"Vzz_1e21_V_per_m2": 3.28, "asymmetry": 0.79, "isotope": "17O", "quadrupole_coupling_size_MHz": 2.03, "highest_NQR_line_MHz": 0.557}}}, "structure": {"cell": {"a": 6.882, "c": 8.35}, "sites": [["Fr", "2a", 0, 0, 0], ["Fr", "2c", "1/3", "2/3", 0.25], ["Os", "2d", "1/3", "2/3", 0.75], ["O", "6h", 0.8158, 0.6316, 0.25]], "relaxed_in": "r²SCAN+rVV10", "starting_structure": "a guess, made by putting other elements into another crystal's structure, with its cell estimated from like compounds, by learned potentials and a fit to DFT's volumes"}, "ground_state": {"method": "r²SCAN+rVV10", "program": "dft", "energy_above_hull_meV_per_atom": 50, "magnetic_order": "antiferromagnetic"}, "notes_on_the_results": {"notes": ["By Löwdin's projections in the DFT code, Os's d orbitals hold 6.08 electrons, and dxy + dx²−y² − (dxz + dyz)/2 − dz² is −1.07, with z along the axis of Vzz. These counts move charge from anions to cations, so they compare only between sites with like neighbours, and to about 0.03 electron. A positive imbalance makes Vzz more positive, but uneven p orbitals, which aren't counted, often outweigh it."]}, "run_times": {"this_property": ["r²SCAN+rVV10 single point with electric field gradients (12 atoms, 180 k-points, spin-polarised): 2.8 min on 4 vCPUs (Intel Xeon).", "r²SCAN+rVV10 single point (12 atoms, 180 k-points, spin-polarised): 51 s on 16 vCPUs (Intel Xeon).", "Together these used 25 vCPU-minutes."]}}